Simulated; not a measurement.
{"formula": "BiScGeO5", "space_group": "C2/c", "property": "elastic stiffness", "method": {"name": "r²SCAN, from the stresses under small strains with the atoms relaxed, at 0 K", "program": "dft", "known_error": "In our tests of r²SCAN on semiconductors and insulators without moments, the bulk modulus was typically 6% from the measured one (167 crystals), and the shear modulus 4%, mostly too high (57)."}, "notes": ["The values leave out spin–orbit coupling.", "The remaining notes are on the crystal's structure and ground state.", "With spin–orbit coupling a gap in r²SCAN is usually too narrow, so it needn't be nearer the real one than the gap without."], "caution": "Some of these results are doubtful; see the notes after them.", "values": {"bulk_modulus_GPa": null, "shear_modulus_GPa": null, "young_modulus_GPa": null, "poisson_ratio": null, "elastically_stable": null, "elastic_constants_GPa": null, "density_g_per_cm3": 6.36}, "structure": {"cell": {"a": 6.782, "b": 9.341, "c": 7.259, "beta": 112.68}, "sites": [["Bi", "4e", 0, 0.3145, 0.25], ["Sc", "4a", 0, 0, 0], ["Ge", "4e", 0, 0.6749, 0.25], ["O", "4e", 0, 0.0904, 0.25], ["O", "8f", 0.1152, 0.2146, 0.6173], ["O", "8f", 0.1839, 0.4321, 0.9323]], "relaxed_in": "r²SCAN", "starting_structure": "a calculated one from the Alexandria database"}, "ground_state": {"method": "r²SCAN", "program": "dft", "energy_above_hull_meV_per_atom": 45, "magnetic_order": "none"}, "notes_on_the_results": {"notes": ["A strain of about 1% moves atoms by up to 0.22 Å, and that cell ends about 3 meV per atom below the relaxed crystal. So the crystal is unstable, or only a small barrier keeps it from a lower structure, and there are no reliable elastic constants. Atoms of the site O2, counting that element's sites in the structure's order, move furthest, one of them roughly along [1−12], under the strain ε₂ = +1%, ε₄ = −1.5% (x along a and y in the plane of a and b).", "A linear fit to the stresses all the same gives, in GPa, C₁₁ = 205, C₁₂ = 67.2, C₁₃ = 59.5, C₂₂ = 215, C₂₃ = 78.5, C₃₃ = 173, C₄₄ = −34.6, C₅₅ = 61.4, C₆₆ = 62.4, C₁₅ = 47.6, C₂₅ = 18.3, C₃₅ = −8.2, C₄₆ = 59.6 (atoms relaxed under strains of about 1%, x along a and y in the plane of a and b). By those the crystal would be mechanically unstable, but such a fit can't show that it is. These numbers may be far off, and don't count as results.", "That fit includes the lower structure's stress, so its numbers aren't this crystal's.", "The remaining notes are on the crystal's structure and ground state.", "Without spin–orbit coupling, a wide gap in r²SCAN of an oxide of Bi is typically within about 10% of the measured edge of absorption."]}, "run_times": {"this_property": ["r²SCAN relaxation in a fixed cell for the elastic constants, 8 runs (16 atoms, 100 k-points): from 11 s (5 steps) to 37 s (9 steps) on 16 vCPUs (AMD EPYC), summing to 3.2 min."]}}